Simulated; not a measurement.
{"formula": "GeSi", "space_group": "P-3m1", "property": "lattice thermal conductivity", "of": {"temperature_K": 600}, "method": {"name": "the phonons' Boltzmann equation with three-phonon, four-phonon and isotope scattering, and wave-like tunnelling between branches, on forces from r²SCAN", "program": "The DFT code, phono3py 4.13 and FourPhonon 1.3, with our own scripts for the force constants", "known_error": "In our test of r²SCAN near 300 K on 44 crystals that are bonded in three dimensions, it lay typically 13% above single crystals' measured values and 50% above polycrystals', and one in ten was off by a factor of 2."}, "notes": ["Ge and Si are ordered here on sites with like surroundings, over which a real sample may mix them at random. The conductivity is the ordered model's. Scattering by disorder is left out, so the disordered alloy's may be several times lower, above all where it mixes unlike masses.", "The conductivity is a mean over directions, for the perfect lattice as it is at 0 K, whether or not that survives to this temperature.", "The force constants were fitted to the forces in 108 randomly displaced supercells, with Born charges found by perturbation theory with r²SCAN.", "The strongest bonds set the cubic forces' share, which says little of a loosely held atom.", "The carriers' medians are weighted by the heat that each mode carries, and that of the free path needn't be the product of the other two. These medians follow whichever modes still carry the heat, so more scattering can raise them.", "Branches are counted from the lowest at each wavevector.", "The phonons' mesh has 3,971 wavevectors, and a listed mode's share of the heat is that of all its equivalent wavevectors together. The modes nearest Γ also stand for the longer waves that the mesh misses, so their shares, and those of the lowest frequencies, depend on the mesh.", "The grains' walls are taken to scatter every phonon. The values by axis within one grain include tunnelling.", "Wavevectors q are in the reciprocal axes of the conventional cell."], "caution": "The crystal's structure or ground state is in some doubt; see the notes after the results.", "values": {"conductivity_W_per_m_K": 30, "conductivity_by_axis_W_per_m_K": {"a": 34, "b": 34, "c": 23}, "isotopically_pure_conductivity_W_per_m_K": 32, "conductivity_in_100_nm_grains_W_per_m_K": 14, "conductivity_by_axis_within_one_100_nm_grain_W_per_m_K": {"a": 17, "b": 17, "c": 7.9}, "frequency_below_which_heat_is_carried_in_100_nm_grains_cm-1": {"50%": 110, "90%": 232}, "percent_of_heat_by_the_lowest_three_branches_in_100_nm_grains": 56, "lattice_thermal_diffusivity_mm2_per_s": 16, "isochoric_heat_capacity_MJ_per_m3_K": 1.86, "heat_carriers": {"median_free_path_nm": 100, "median_speed_km_per_s": 3.4, "median_lifetime_ps": 31, "percent_of_heat_capacity_that_carries_half_the_heat": 1.5}, "frequency_below_which_heat_is_carried_cm-1": {"50%": 69, "90%": 181}, "percent_of_heat_by_frequency_cm-1": {"0 to 25": 9, "25 to 50": 30, "50 to 75": 15, "75 to 100": 15, "100 to 125": 9, "125 to 150": 5, "150 to 175": 6, "175 to 200": 4, "200 to 225": 2, "225 to 250": 2, "over 250": 4}, "percent_of_heat_by_branch": {"1": 25, "2": 28, "3": 23, "4": 11, "5": 8, "6": 4, "7 to 12": 2}, "modes_that_carry_the_most_heat": [{"branch": 3, "at": "q = (1/19, 0, 0)", "equivalent_wavevectors": 6, "frequency_cm-1": 34, "speed_km_per_s": 6.2, "lifetime_ps": 240, "percent_of_heat": 4.3}, {"branch": 3, "at": "q = (0, 0, 1/11)", "equivalent_wavevectors": 2, "frequency_cm-1": 33, "speed_km_per_s": 7.0, "lifetime_ps": 530, "percent_of_heat": 4.0}, {"branch": 1, "at": "q = (1/19, 0, 0)", "equivalent_wavevectors": 6, "frequency_cm-1": 18, "speed_km_per_s": 3.5, "lifetime_ps": 690, "percent_of_heat": 3.8}, {"branch": 2, "at": "q = (1/19, 0, 0)", "equivalent_wavevectors": 6, "frequency_cm-1": 20, "speed_km_per_s": 3.6, "lifetime_ps": 370, "percent_of_heat": 2.3}, {"branch": 2, "at": "q = (1/19, 0, 1/11)", "equivalent_wavevectors": 6, "frequency_cm-1": 30, "speed_km_per_s": 4.1, "lifetime_ps": 310, "percent_of_heat": 2.1}, {"branch": 3, "at": "q = (0, 1/19, 1/11)", "equivalent_wavevectors": 6, "frequency_cm-1": 43, "speed_km_per_s": 5.9, "lifetime_ps": 150, "percent_of_heat": 2.0}, {"branch": 2, "at": "q = (0, 1/19, 1/11)", "equivalent_wavevectors": 6, "frequency_cm-1": 30, "speed_km_per_s": 4.1, "lifetime_ps": 310, "percent_of_heat": 2.0}, {"branch": 2, "at": "q = (1/19, 1/19, 1/11)", "equivalent_wavevectors": 12, "frequency_cm-1": 39, "speed_km_per_s": 3.8, "lifetime_ps": 190, "percent_of_heat": 1.7}], "heat_capacity_weighted_anharmonic_linewidth_percent_of_frequency": 0.78, "cubic_forces_at_classical_thermal_displacements_percent_of_harmonic": 20, "four_phonon_percent_of_heat_carrying_phonons_scattering": 14, "tunnelling_percent_of_conductivity": 0}, "structure": {"cell": {"a": 3.908, "c": 6.463}, "sites": [["Ge", "2d", "1/3", "2/3", 0.0677], ["Si", "2d", "1/3", "2/3", 0.4413]], "relaxed_in": "r²SCAN", "starting_structure": "a calculated one from the Alexandria database"}, "ground_state": {"method": "r²SCAN", "program": "dft", "energy_above_hull_meV_per_atom": 27, "magnetic_order": "none"}, "notes_on_the_results": {"notes": ["The conductivity would be 19% higher without four-phonon scattering, and 4% lower in the relaxation-time approximation.", "Our own correction for the longest sound waves, which phono3py's mesh samples poorly, gives 11% of the conductivity.", "By the fitted force constants, the lowest optical mode at Γ is 85 cm⁻¹, moving the atoms mostly perpendicular to c, with 72% of its kinetic energy on Si and 28% on Ge; and the lowest mode of the waves that double the cell, at A, is 56 cm⁻¹, moving the atoms mostly perpendicular to c, with 100% of its kinetic energy on Ge. A mode can be low because its atoms are heavy, so these shares needn't show which atom is held most loosely.", "A separate calculation of its harmonic spectrum, by frozen waves, found no imaginary mode at its own wavevectors.", "The remaining notes are on the crystal's structure and ground state.", "Another structure of this formula, one from the Materials Project in space group P2_1, lies 19 meV per atom below the crystal.", "In r²SCAN, a gap as narrow as this crystal's is often half the real one, or less."]}, "run_times": {"this_property": ["Drawing of randomly displaced supercells: 1 s on 4 vCPUs (AMD EPYC).", "r²SCAN single point, 110 runs: from 5 s (20 atoms, 48 k-points) to 30 s (32 atoms, 60 k-points) on 16 vCPUs (AMD EPYC), summing to 24 min.", "r²SCAN single point, 2 runs (16 atoms, 49 k-points): 15 to 17 s each on 4 vCPUs (AMD EPYC).", "r²SCAN DFPT permittivity and Born charges with their ground state (4 atoms, 450 k-points, further k-points of its own for the field's response): 29 s on 16 vCPUs (AMD EPYC).", "phono3py and FourPhonon, phonon Boltzmann transport with three-phonon scattering and randomly sampled four-phonon processes, after a fit of force constants to given forces (4 atoms, 3,971 three-phonon q-points): 5.1 min on 16 vCPUs (AMD EPYC).", "Together these used 7.8 vCPU-hours."]}}